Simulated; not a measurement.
{"property": "capture of carriers at a defect's level", "host": "α-quartz SiO₂", "formula": "SiO2", "space_group": "P3_221", "defect": "Ge on a site of Si next to an interstitial Na", "symbol": "Ge_Si–Na_i", "level": "(+1/0)", "method": "Every value is calculated by DFT, and not measured, in our plane-wave PAW DFT code. Each is under its method's name: the screened hybrid HSE06; DD-r²SCAN, which is r²SCAN with a share of 1/ε∞ = 0.417 of unscreened exact exchange; the middle-range hybrid HISS; or plain r²SCAN, whose gap is too narrow. The cell has 144 sites, on r²SCAN's lattice, with one mean-value k-point and smooth cutoffs centred on 510 eV (HSE06 and HISS) and 540 eV (DD-r²SCAN and r²SCAN). Each charge's start came from a search of many sites, shapes and spins in r²SCAN and HSE06, on an earlier build. HSE06 relaxed those starts. To find two states that a downhill path joins, one charge's structure is then given the other charge and relaxed. Each method relaxed both states at those spins, and followed each along the line through the minima, with closed shells kept unpolarised. Lower electronic states were searched for at both minima's structures, and not at the other points. The points take a looser SCF tolerance than the default, which moved a test's energy by under 0.2 meV. Where the carrier leaves its orbital on the defect, the difference of the two curves is extended as a straight line. Levels have Kumagai and Oba's correction (Phys. Rev. B 89, 195205), and count from that method's own band edges. The ions beyond the cell are added, as a second vibration that a point charge displaces, to the relaxation energies, Huang–Rhys factors, light, barriers and cross-sections. Cross-sections follow Alkauskas, Yan and Van de Walle (Phys. Rev. B 90, 075202), on each method's anharmonic curves. All take HSE06's electron–phonon coupling with the bands within 26 meV of the edge, uncorrected for the cell's charge, and a point charge's Sommerfeld factor at HSE06's harmonic mean mass. That analysis is by our own code. There is no spin–orbit coupling, dispersion term, vibrational entropy or narrowing of the gap by vibrations.", "lab_check": {"result": "This kind missed most of the marks that were set before it was compared with measurements. Only its levels passed. The figures are HSE06's, mostly for Si, Ge and GaN, and no gate oxide or silicon nitride was checked.", "levels": "Passed in HSE06 and DD-r²SCAN, and missed in the other two. 55 of 57 were found, and missed by 0.13 eV on average (10% of the gap), and by up to 0.67. DD-r²SCAN's missed by 0.13, HISS's by 0.18 and r²SCAN's by 0.28. Differences within a host missed by 0.14 eV, which is 90% of their mean size, though those over 0.2 eV had the right sign in 93% of pairs. The only three in oxides (Ga₂O₃ and ZnO) were all about 0.4 eV too shallow (34 to 71% of their depth). HSE06's gaps of GaN and AlN are 8% too narrow, and the other hybrids' 5 to 16% too wide. Oxides' gaps may be further off.", "relaxation_energies": "Missed. 20 were too large by 0.17 eV on average (53% of the measured mean), as an offset and not a factor, and the other hybrids' were larger still. In GaN about 0.07 eV of that comes from how the measured ones are defined. Changes within a host were good to 28%, and those over 0.1 eV had the right sign in 96% of pairs. Ten phonon energies were 37% too low, largely as they leave out the ions beyond the cell.", "light": "Missed. All 16 energies were too low, by 0.45 eV on average (17%; DD-r²SCAN's missed by 12% and HISS's by 11%) and by up to 1.3 in ZnO, though changes over 0.2 eV within a host all had the right sign. Ten widths in GaN were within 11% on average, but their order was unreliable.", "cross_sections": "Missed badly. 30 of 44 got a value. The 16 that release under three times their relaxation energy were off by a median factor of 10, and by up to 10⁵. The other 14 were off by a median factor of about 6,000, and by up to 10¹⁰ or more, nearly all too low, as were all 7 at attractive centres.", "barriers": "Missed. The cross-sections' own had a value for only 11, which missed by 0.02 eV on average, or as much as their size. Of the 16 classical barriers on the curves, 8 were under 0.1 eV, and the rest were 0.12 to 2.3 eV. So a high barrier or a small cross-section here doesn't show that the real capture is slow."}, "known_error": "A random sample, of 69 levels of 25 defects, was repeated in HSE06 in a cell about twice as large, at one k-point. In gaps over 2 eV the levels moved by 0.3% of the gap on average, the relaxation energies by 1.5% of their mean and the barriers by 5% of theirs. In narrower gaps those were 1.3%, 7% and 27%, the last mostly in a few cases. Cross-sections typically moved under twofold, but at worst by over 10⁵ (in Ge). By the later, fuller set of those repeats, about one in nine distances between the minima, and one in seven Huang–Rhys factors, moved by 10% or more. Searching 26 crossings in all coordinates changed their barriers by about 20% of their mean, and lowered 5 by over 0.1 eV. In a small cell, VASP's HSE06 repeated 172 sums of the two relaxation energies to 0.3% of their mean in the wider gaps, and to 0.5% in the narrower. In one more it ended in another electronic state, and was 55% higher. A barrier that rests on an extended curve is rough. Searching 61 defects again, with three times the random moves, found a lower state at 7 of their 183 stable charges (4%).", "definitions": "Q is the mass-weighted distance along the straight line from the higher charge's minimum (x = 0) to the lower's (x = 1). A charge's relaxation energy is its energy at the other's structure above its own minimum. Its phonon energy is from the cell's curvature along Q about that minimum, and its Huang–Rhys factor counts the phonons in its relaxation. A barrier on the curves is the least classical energy at which the two states meet, with the carrier at its band's edge. Tunnelling or a crossing off the line can make a real activation energy far lower, and a repulsive centre's field adds to it. Marcus's is (released − λ)²/4λ, for the mean relaxation energy λ, where the two are within twofold. A capture is inverted if it releases more than the final charge's relaxation energy. Light's energies are vertical ones, between the level and that band's edge. They're given where they lie in the gap and both charges keep the carrier on the defect, and don't show that it glows. A width is at half height, for a Gaussian. It takes one vibration along the line for all those in the cell, and so is narrower than they would give wherever soft and stiff ones both take part. A cross-section is for direct capture by many phonons alone, into one final structure, and is the coefficient over √(3kT/m), with the density-of-states mass. It leaves out capture through excited or hydrogen-like states, other vibrations, Auger capture and light, so a real one can be far larger. The carrier is taken to be in its band, though many oxides trap holes by themselves. A host's atom between the sites, with an empty site beside it, has sometimes just swung aside by about 1 Å, with its bonds whole. A small v is a vacancy.", "notes_with_values_in_HSE06_unless_they_name_another_method": ["Some of these results are doubtful; see the notes after them."], "band_gap_eV": {"HSE06": 7.82, "DD-r²SCAN": 10.58, "HISS": 8.97, "r²SCAN": 6.61}, "level_above_valence_band_eV": {"HSE06": 5.74, "DD-r²SCAN": 7.58, "HISS": 6.64, "r²SCAN": 4.69}, "distance_between_the_minima_u½Å": {"HSE06": 7.94, "DD-r²SCAN": 8.23, "HISS": 8.16, "r²SCAN": 7.95}, "longest_move_of_an_atom_Å": {"HSE06": 0.81, "DD-r²SCAN": 0.84, "HISS": 0.83, "r²SCAN": 0.81}, "part_of_each_relaxation_energy_from_ions_beyond_the_cell_eV": 0.33, "states": [{"charge": 1, "net_spin_μB": 0, "structure_in_HSE06": "One Ge lies 0.32 Å from a 4-fold site of Si, with 4 O at 1.70 to 1.75 Å. One Na lies between the sites, with 6 O at 2.16 to 2.50 Å. Those two atoms are 2.87 Å apart.", "relaxation_energy_eV": {"HSE06": 2.88, "DD-r²SCAN": 3.17, "HISS": 3.13, "r²SCAN": 2.75}, "phonon_energy_meV": {"HSE06": 21, "DD-r²SCAN": 22, "HISS": 22, "r²SCAN": 21}, "Huang_Rhys_factor": {"HSE06": 120.0, "DD-r²SCAN": 130.0, "HISS": 130.0, "r²SCAN": 120.0}}, {"charge": 0, "net_spin_μB": 1, "structure_in_HSE06": "One Ge lies 0.56 Å from a 4-fold site of Si, with 4 O at 1.82 to 1.91 Å. One Na lies between the sites, with 6 O at 2.19 to 2.40 Å, 1 Ge at 2.76 Å and 1 Si at 2.76 Å. Those two atoms are 2.76 Å apart.", "relaxation_is_a_rough_one_from_an_extended_curve_in": "HSE06, DD-r²SCAN, HISS and r²SCAN", "relaxation_energy_eV": {"HSE06": 2.46, "DD-r²SCAN": 2.96, "HISS": 3.59, "r²SCAN": 2.91}, "phonon_energy_meV": {"HSE06": 27, "DD-r²SCAN": 28, "HISS": 28, "r²SCAN": 27}, "Huang_Rhys_factor": {"HSE06": 81.0, "DD-r²SCAN": 96.0, "HISS": 120.0, "r²SCAN": 99.0}}], "electron_capture": {"reaction": "Ge_Si–Na_i(+1) + e⁻ → Ge_Si–Na_i(0)", "centre": "attractive", "energy_released_eV": {"HSE06": 2.08, "DD-r²SCAN": 3.0, "HISS": 2.33, "r²SCAN": 1.91}, "barrier_rests_on_an_extended_curve_in": "HSE06, DD-r²SCAN, HISS and r²SCAN", "barrier_on_the_curves_eV": {"HSE06": 0.03, "DD-r²SCAN": 0.0, "HISS": "0.1 to 0.2, by where the extension begins"}, "Marcus's_barrier_eV": {"HSE06": 0.03, "DD-r²SCAN": 0.0, "HISS": 0.08, "r²SCAN": 0.07}, "absorbed_light_that_frees_the_carrier_eV": {"HSE06": 4.97, "DD-r²SCAN": 6.17, "HISS": 5.46, "r²SCAN": 4.67}, "doubts_on_the_cross_section": "A value over 8.7e-14 cm² passes what s-wave scattering allows at 300 K, so it only shows that the capture is very fast.", "direct_multiphonon_cross_section_at_300_K_cm²": {"HSE06": 4.4e-12, "DD-r²SCAN": 1.1e-11, "r²SCAN": 1.2e-13}, "its_range_among_the_hybrids_in_decades": 0.4, "in_HSE06": {"coupling_eV_per_u½Å": 0.067, "coupling_taken_at": "Ge_Si–Na_i(0)", "Sommerfeld_factor_at_300_K": 25.0, "coefficient_at_300_K_cm³_per_s": 7.3e-05, "cross_section_cm²": {"150 K": 8e-12, "450 K": 3e-12}, "its_activation_energy_near_300_K_eV": -0.02}}, "hole_capture": {"reaction": "Ge_Si–Na_i(0) + h⁺ → Ge_Si–Na_i(+1)", "centre": "neutral", "energy_released_eV": {"HSE06": 5.74, "DD-r²SCAN": 7.58, "HISS": 6.64, "r²SCAN": 4.69}, "barrier_on_the_curves_eV": {"DD-r²SCAN": "over 2.5", "HISS": "over 2.5"}, "Marcus's_barrier_eV": {"HSE06": 0.88, "DD-r²SCAN": 1.66, "HISS": 0.8, "r²SCAN": 0.31}, "emitted_light_eV": {"HSE06": 2.85, "DD-r²SCAN": 4.41, "HISS": 3.51, "r²SCAN": 1.94}, "its_width_at_0_K_eV": {"HSE06": 0.65, "DD-r²SCAN": 0.67, "HISS": 0.67, "r²SCAN": 0.63}, "direct_multiphonon_cross_section_at_300_K_cm²": {"HSE06": "under 1e-24", "DD-r²SCAN": "under 1e-24", "HISS": "under 1e-24", "r²SCAN": 4.3e-22}, "in_HSE06": {"coupling_eV_per_u½Å": 0.012, "coupling_taken_at": "Ge_Si–Na_i(0)", "Sommerfeld_factor_at_300_K": 1.0}}, "agreement_between_methods": {"the_level_lies": {"in the gap's upper half": "HSE06, DD-r²SCAN, HISS and r²SCAN"}, "the_lower_barrier_on_the_curves_is": {"the electron's": "HSE06, DD-r²SCAN and r²SCAN"}, "the_electron's_capture_is": {"not inverted": "HSE06, HISS and r²SCAN", "inverted": "DD-r²SCAN"}, "the_hole's_capture_is": {"inverted": "HSE06, DD-r²SCAN, HISS and r²SCAN"}, "range_of_λ_among_the_hybrids_as_percent_of_its_mean": 23}, "atoms_in_HSE06": {"orbital_that_takes_the_carrier": "By Löwdin's projections at x = 0.43 and one k-point, which can make like atoms differ, it has 44% on Ge1 (mostly s), 12% on O1 (mostly p), 11% on O2 (mostly p) and 6% on Na1 (mostly s), and 3% on the half of the atoms that is furthest from the defect.", "bonds_and_near_distances_that_change_most_Å_from_+1_to_0": ["O2–Na1 3.637 → 2.403", "O6–Na1 2.498 → 3.169", "O2–Ge1 1.710 → 1.906", "O5–Na1 2.390 → 2.223", "O1–Ge1 1.700 → 1.823", "O4–Ge1 1.748 → 1.852"], "columns": "atom | place at x = 0, in Å from the defect's middle | move to x = 1, in Å | moments at x = 0 and 1, in μB | Bader charges likewise", "nearest_atoms": ["Ge1 | -0.65 -1.17 0.53 | -0.13 -0.20 0.02 | 0.00 0.49 | 2.62 1.98", "Na1 | 0.65 1.17 -0.53 | 0.00 -0.64 -0.35 | 0.00 0.00 | 0.88 0.88", "O1 | -1.55 -1.72 1.85 | 0.07 0.40 0.37 | 0.00 0.16 | -1.47 -1.49", "O2 | -0.56 -2.26 -0.79 | 0.50 0.51 -0.39 | 0.00 0.17 | -1.48 -1.52", "O3 | 0.95 -0.69 1.03 | -0.08 -0.07 0.05 | 0.00 0.03 | -1.50 -1.54", "O4 | -1.30 0.32 -0.12 | -0.06 -0.03 0.07 | 0.00 0.03 | -1.52 -1.55", "O5 | 2.23 0.06 -1.94 | 0.18 -0.20 -0.12 | 0.00 0.00 | -1.68 -1.68", "O6 | 0.98 2.78 1.35 | -0.05 -0.09 0.07 | 0.00 0.00 | -1.68 -1.68"]}, "curves_in_HSE06": {"columns": "x | Q in u½Å | the cell's energy in eV above its own minimum, of Ge_Si–Na_i(+1) | of Ge_Si–Na_i(0). Brackets mark a point that the curve leaves out, as one charge's electrons are changing their state there or before it, and a dash one that wasn't obtained.", "points": ["-0.70 | -5.59 | 2.627 | (4.104)", "-0.54 | -4.31 | 1.430 | (3.007)", "-0.38 | -3.03 | 0.638 | (2.284)", "-0.22 | -1.74 | 0.187 | (1.873)", "0.00 | 0.00 | 0.000 | (1.669)", "0.14 | 1.14 | 0.063 | (1.623)", "0.29 | 2.27 | 0.231 | 1.493", "0.43 | 3.41 | 0.491 | 1.185", "0.57 | 4.54 | 0.841 | 0.772", "0.71 | 5.67 | 1.292 | 0.382", "0.86 | 6.81 | 1.856 | 0.104", "1.00 | 7.94 | 2.551 | 0.000", "1.17 | 9.29 | 3.579 | 0.173", "1.31 | 10.41 | 4.663 | 0.638", "1.44 | 11.45 | 5.986 | 1.459", "1.56 | 12.39 | 7.598 | 2.686"]}, "host_crystal": {"primitive_cell_Å": ["4.9192 0.0000 0.0000", "-2.4596 4.2602 0.0000", "0.0000 0.0000 5.4160"], "supercell_matrix": [[-2, 1, 0], [-2, -3, 0], [2, 1, 2]], "nearest_image_Å": 13, "means_over_directions_in_r²SCAN": {"optical_permittivity": 2.4, "static_permittivity": 4.5, "mean_longitudinal_optical_phonon_meV": 124}, "masses_of_one_band_and_valley_in_HSE06": {"electron": {"density_of_states": 0.49, "harmonic_mean": 0.49}, "hole": {"density_of_states": 4.2, "harmonic_mean": 3.0}}}, "notes_on_the_results": {"notes_with_values_in_HSE06_unless_they_name_another_method": ["This Ge_Si–Na_i(+1) lies 0.09 eV above the lowest that was found at that charge, and so is metastable. The level between the two charges' lowest states is at 5.83 eV from the valence band's edge.", "Ge_Si–Na_i(0) is never the lowest charge (a negative U), by at least 0.40 eV: +1 and -1 are equal at 5.42 eV from the valence band's edge.", "In HSE06, DD-r²SCAN, HISS and r²SCAN an atom moves by over 0.6 Å, so one straight vibration describes the change only roughly.", "In HISS the bound on the hole's barrier holds only on this straight line. Two parabolas with the mean relaxation energy would cross at under half that height, so a bent path may be far lower.", "In HISS the curves leave out one or more points at or between the minima, from where the energy or slope breaks from their trend, so barriers beyond that are less sure.", "A level that involves a strongly relaxed state can depend on the cell. "]}, "run_times": ["HSE06 relaxation and search for lower electronic states in our DFT code, 4 runs (145 atoms): 17 to 26 s each on one H100.", "HSE06 in our DFT code: both charges' relaxations, the points of both curves, and the searches for lower electronic states (145 atoms): 145 s on one H100.", "HSE06 relaxation of the perfect supercell, and band edges in the primitive cell, in our DFT code (144 atoms): 15 s on one H200.", "HSE06 electron–phonon couplings with the band edges in our DFT code (145 atoms): 107 s on one H100.", "DD-r²SCAN in our DFT code: both charges' relaxations, the points of both curves, and the searches for lower electronic states (145 atoms): 275 s on one H100.", "DD-r²SCAN relaxation of the perfect supercell, and band edges in the primitive cell, in our DFT code (144 atoms): 14 s on one H200.", "HISS in our DFT code: both charges' relaxations, the points of both curves, and the searches for lower electronic states (145 atoms): 259 s on one H100.", "HISS relaxation of the perfect supercell, and band edges in the primitive cell, in our DFT code (144 atoms): 24 s on one H200.", "r²SCAN in our DFT code: both charges' relaxations, the points of both curves, and the searches for lower electronic states (145 atoms): 682 s on 32 vCPUs (AMD EPYC 9755).", "r²SCAN relaxation of the perfect supercell, and band edges in the primitive cell, in our DFT code (144 atoms): 10 s on 32 vCPUs (AMD EPYC)."]}